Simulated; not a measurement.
{"material": "ZrO2 with Mg on 6.25% of the cation sites and Ta on 12.5% of the cation sites, stress-free", "series": ["Fluorite oxides with 2 Mg on cation sites and 4 Ta on cation sites, in a cell of 32 formula units, stress-free: the host changes", "ZrO2 with n Mg on cation sites and 2n Ta on cation sites, in a cell of 32 formula units, stress-free: the number n changes", "ZrO2 with 2 X on cation sites and 4 Ta on cation sites, in a cell of 32 formula units, stress-free: the element X changes"], "method": "Plane-wave PAW DFT in our DFT code, with static nuclei, in a neutral periodic cell of 32 formula units, Zr26Ta4Mg2O64. Structures were searched with the learned potential PET-MAD, which also proposed the steps, and relaxed on r²SCAN+rVV10's forces at the k-point (¼, ¼, ¼). Values in r²SCAN, PBEsol and LDA are each relaxed again in that functional, on its own lattice, and HSE06's are single points on the r²SCAN+rVV10 structures. Energies, gaps and charges are taken on four k-points that include Γ, after a search for lower electronic states, which also tries spin in the main method, and in the others if the gap is narrow. A gap is between the last filled and the first empty level there, a defect's included. The smooth cutoff is centred at 570 eV, or 510 eV in HSE06. The cell's edges are free and its angles held, but for the monoclinic phase's own. The polar phase's long axis is a, its polar and spacer layers alternate along b, and its polar axis is c. Space groups are those of the pure oxides. Each phase was tested for a plateau by relaxing its atoms further, towards 0.001 eV/Å, and then its cell if they moved, and any fall of over 0.5 meV per formula unit was kept. The cations are in one fixed quasi-random arrangement. VASP 6.6.1 repeated the r²SCAN+rVV10 points at (¼, ¼, ¼) and 600 eV. Coordinations are Hoppe's effective ones, with their weighted bond lengths. The search for the tetragonal phase leans against forms in which Hf and Zr lose their eighth bond, and of two searches for a sevenfold phase, one that keeps it whole is preferred to one that half collapses. Two cells' levels are lined up by the mean electrostatic potential at their O atoms. There is no vibrational, surface or interface energy.", "known_errors": ["The checks against measurements give mean differences, for r²SCAN+rVV10 unless another method is named. Our marks were set beforehand. A value's is in brackets, and changes between compositions or stresses have to be within 50% of their size, with 80% going the right way.", "The polar phase's lattice constants, against measured ones of HfO2 with Ce, Y or Zr and of ZrO2: 0.6% off on 16 values (mark 1%). This met our marks.", "The HSE06 gap, against a film of Hf0.5Zr0.5O2: 6% too high on 1 value (mark 10%). This met our marks.", "The tetragonal phase's energy over the monoclinic's at 0 K, against the heats of that change in hot HfO2 and ZrO2: 28% too high on 2 values (mark 30%); the change is 98% off. This missed our marks.", "Whether the dopants with which one lab found a high remanent polarisation (Y, La, Sr, Ba, Nd, Sm and Er) favour polar over monoclinic HfO2, at 6.25%, more than those with a low one (Al, Ga, In, Mg, Co and Ni): 42 of 42 pairs go the right way. This met our marks. The order within either group wasn't tested.", "Which way HfO2's phases move with more Y, Sr, Ba, Mg or Ce, against experiment: 5 of 6 go the right way. This met our marks. The wrong one is Mg's.", "Other dopants weren't checked, nor the effects of vacancies or strain.", "VASP's r²SCAN+rVV10 differs by 6% on 23 energies (of 36 meV per formula unit on average).", "In undoped crystals, on 33 energies (of 47 meV per formula unit on average), the differences from the RPA are 6% for r²SCAN+rVV10, 33% for r²SCAN, 13% for PBEsol, 35% for LDA and 50% for HSE06.", "A doped cell's stress-free phases are searched twice, the second time harder. So a lower form may remain.", "Another quasi-random arrangement of the dopants changed 84 energies between phases by 24% on average, and 28 meV per formula unit at most."], "energy_over_the_polar_phase_meV_per_formula_unit": {"monoclinic (P2₁/c)": {"r²SCAN+rVV10": -45.4, "r²SCAN": -60.2, "PBEsol": -62.2, "LDA": -50.3, "HSE06": -71.9, "r²SCAN+rVV10 in VASP": -45.9, "methods_agree_on_the_sign": "yes"}, "antipolar orthorhombic (Pbca)": {"r²SCAN+rVV10": -7.6, "r²SCAN": -3.0, "PBEsol": -5.8, "LDA": -8.4, "HSE06": -0.4, "r²SCAN+rVV10 in VASP": -7.3, "methods_agree_on_the_sign": "too close to tell"}, "tetragonal (P4₂/nmc)": {"r²SCAN+rVV10": 24.9, "r²SCAN": 25.9, "PBEsol": 24.6, "LDA": 14.4, "HSE06": 26.6, "r²SCAN+rVV10 in VASP": 24.8, "methods_agree_on_the_sign": "yes"}}, "lowest_of_these": {"r²SCAN+rVV10": "monoclinic", "r²SCAN": "monoclinic", "PBEsol": "monoclinic", "LDA": "monoclinic", "HSE06": "monoclinic", "r²SCAN+rVV10 in VASP": "monoclinic"}, "r²SCAN+rVV10_over_the_polar_phase_in_two_other_quasi_random_arrangements_searched_once_meV_per_formula_unit": [{"monoclinic": -40.4, "antipolar": -10.7, "tetragonal": 24.2}, {"monoclinic": -28.5, "antipolar": -13.3, "tetragonal": 30.3, "Pbcn": 62.8}], "changes": {"from": "ZrO2, stress-free", "the monoclinic (P2₁/c) phase's energy over the polar phase's, in meV per formula unit": {"r²SCAN+rVV10": -11.2, "r²SCAN": -9.8, "PBEsol": -9.5, "LDA": -10.8, "HSE06": -9.2, "methods_agree_on_the_sign": "yes"}, "the antipolar orthorhombic (Pbca) phase's energy over the polar phase's, in meV per formula unit": {"r²SCAN+rVV10": 6.2, "r²SCAN": 7.0, "PBEsol": 5.4, "LDA": 4.8, "HSE06": 7.0, "methods_agree_on_the_sign": "yes"}, "the tetragonal (P4₂/nmc) phase's energy over the polar phase's, in meV per formula unit": {"r²SCAN+rVV10": -1.9, "r²SCAN": -4.5, "PBEsol": -1.4, "LDA": 4.3, "HSE06": -5.1, "methods_agree_on_the_sign": "no"}, "the polar phase's gap, in eV": {"r²SCAN+rVV10": -0.47, "r²SCAN": -0.44, "PBEsol": -0.41, "LDA": -0.48, "HSE06": -0.51, "methods_agree_on_the_sign": "yes"}, "the polar phase's last filled and first empty levels, in eV": {"HSE06": [0.23, -0.28]}}, "phases": {"polar orthorhombic (Pca2₁)": {"search": "PET-MAD relaxed 51 starts, of which 51 kept this phase, and r²SCAN+rVV10 refined 4.", "r²SCAN+rVV10": {"a_b_c_A": [5.252, 5.027, 5.059], "volume_per_cation_site_A3": 33.39, "by_element": {"Ta": {"coordination": 6.5, "bond_A": 2.04, "bader_charge_e": 3.03}, "Zr": {"coordination": 6.6, "bond_A": 2.139, "bader_charge_e": 2.69}, "Mg": {"coordination": 6.2, "bond_A": 2.151, "bader_charge_e": 1.78}, "O": {"coordination": 3.3, "bond_A": 2.123, "bader_charge_e": -1.34}}, "mean_anion_shifts_from_fluorite_A": {"tetragonal_along_a": 0.36, "polar_along_c": 0.275, "antipolar_along_c": 0.286}, "rms_shift_from_the_pure_phase_A": 0.09}, "r²SCAN": {"a_b_c_A": [5.272, 5.039, 5.074]}, "PBEsol": {"a_b_c_A": [5.241, 5.02, 5.05]}, "LDA": {"a_b_c_A": [5.194, 4.984, 5.009]}, "gap_eV": {"r²SCAN+rVV10": 3.93, "r²SCAN": 3.96, "PBEsol": 3.46, "LDA": 3.42, "HSE06": 5.01}}, "monoclinic (P2₁/c)": {"search": "PET-MAD relaxed 51 starts, of which 51 kept this phase, and r²SCAN+rVV10 refined 2.", "r²SCAN+rVV10": {"a_b_c_A": [5.267, 5.096, 5.197], "angles_deg": [90.0, 90.0, 99.1], "volume_per_cation_site_A3": 34.43, "by_element": {"Ta": {"coordination": 6.3, "bond_A": 2.032, "bader_charge_e": 3.02}, "Zr": {"coordination": 6.7, "bond_A": 2.137, "bader_charge_e": 2.68}, "Mg": {"coordination": 6.4, "bond_A": 2.158, "bader_charge_e": 1.78}, "O": {"coordination": 3.4, "bond_A": 2.124, "bader_charge_e": -1.33}}}, "r²SCAN": {"a_b_c_A": [5.306, 5.121, 5.192], "angles_deg": [90.0, 90.0, 99.4]}, "PBEsol": {"a_b_c_A": [5.272, 5.098, 5.181], "angles_deg": [90.0, 90.0, 99.6]}, "LDA": {"a_b_c_A": [5.217, 5.054, 5.15], "angles_deg": [90.0, 90.0, 99.4]}, "gap_eV": {"r²SCAN+rVV10": 3.95, "r²SCAN": 3.93, "PBEsol": 3.4, "LDA": 3.41, "HSE06": 5.01}, "last_filled_and_first_empty_levels'_shifts_from_the_polar_phase_eV": {"HSE06": [-0.15, -0.15]}}, "antipolar orthorhombic (Pbca)": {"search": "PET-MAD relaxed 51 starts, of which 51 kept this phase, and r²SCAN+rVV10 refined 2.", "r²SCAN+rVV10": {"a_b_c_A": [5.23, 5.004, 5.059], "volume_per_cation_site_A3": 33.1, "by_element": {"Ta": {"coordination": 6.6, "bond_A": 2.045, "bader_charge_e": 3.03}, "Zr": {"coordination": 6.8, "bond_A": 2.143, "bader_charge_e": 2.69}, "Mg": {"coordination": 6.5, "bond_A": 2.17, "bader_charge_e": 1.78}, "O": {"coordination": 3.4, "bond_A": 2.128, "bader_charge_e": -1.34}}}, "r²SCAN": {"a_b_c_A": [5.24, 5.017, 5.074]}, "PBEsol": {"a_b_c_A": [5.221, 4.996, 5.05]}, "LDA": {"a_b_c_A": [5.183, 4.959, 5.009]}, "gap_eV": {"r²SCAN+rVV10": 3.72, "r²SCAN": 3.73, "PBEsol": 3.25, "LDA": 3.23, "HSE06": 4.79}, "last_filled_and_first_empty_levels'_shifts_from_the_polar_phase_eV": {"HSE06": [0.07, -0.15]}}, "tetragonal (P4₂/nmc)": {"search": "PET-MAD relaxed 67 starts, of which 67 kept this phase, and r²SCAN+rVV10 refined 6.", "r²SCAN+rVV10": {"a_b_c_A": [5.201, 5.054, 5.067], "volume_per_cation_site_A3": 33.29, "by_element": {"Ta": {"coordination": 6.1, "bond_A": 2.018, "bader_charge_e": 3.03}, "Zr": {"coordination": 6.5, "bond_A": 2.142, "bader_charge_e": 2.69}, "Mg": {"coordination": 4.9, "bond_A": 2.068, "bader_charge_e": 1.77}, "O": {"coordination": 3.1, "bond_A": 2.119, "bader_charge_e": -1.34}}, "rms_shift_from_the_pure_phase_A": 0.2, "share_of_Hf_and_Zr_with_eight_bonds_of_those_that_vacancies_allow": 0.81}, "r²SCAN": {"a_b_c_A": [5.228, 5.065, 5.079]}, "PBEsol": {"a_b_c_A": [5.181, 5.046, 5.059]}, "LDA": {"a_b_c_A": [5.117, 5.009, 5.02]}, "gap_eV": {"r²SCAN+rVV10": 4.04, "r²SCAN": 4.08, "PBEsol": 3.55, "LDA": 3.52, "HSE06": 5.16}, "last_filled_and_first_empty_levels'_shifts_from_the_polar_phase_eV": {"HSE06": [-0.2, -0.05]}}, "non-polar orthorhombic (Pbcn)": {"search": "PET-MAD relaxed 51 starts, of which 51 kept this phase, and r²SCAN+rVV10 refined 2.", "not_found": "In r²SCAN+rVV10 it relaxed to a structure nearer to the polar phase. It ended 0.09 Å rms from the pure polar phase, with 0 atoms over 0.7 Å from its sites, and 6% of the way to the Pbcn phase. That end lies at +0.2 meV per formula unit from the polar phase."}}, "r²SCAN+rVV10_structure_of_the_polar_phase": {"cell_A": [[10.505, 0.0, 0.0], [0.0, 10.054, 0.0], [0.0, 0.0, 10.119]], "fractional_positions": {"Ta": "0.0181 0.0095 0.0017; 0.5154 0.5091 0.4959; 0.4804 0.7425 0.7510; 0.7311 0.5048 0.2464", "Zr": "0.0170 0.0065 0.4991; 0.9905 0.2441 0.2501; 0.9824 0.2415 0.7494; 0.0185 0.5071 0.0032; 0.0186 0.5064 0.4952; 0.9874 0.7375 0.2467; 0.9860 0.7382 0.7463; 0.2404 0.0126 0.2484; 0.2356 0.0083 0.7540; 0.2757 0.2529 0.0163; 0.2649 0.2420 0.4998; 0.2324 0.5049 0.7503; 0.2630 0.7369 0.0040; 0.2649 0.7368 0.4935; 0.5136 0.0143 0.0015; 0.5134 0.0144 0.4904; 0.4825 0.2407 0.7453; 0.5125 0.5051 0.0067; 0.4823 0.7415 0.2503; 0.7335 0.0102 0.2476; 0.7343 0.0068 0.7492; 0.7632 0.2412 0.9961; 0.7632 0.2377 0.4950; 0.7336 0.5090 0.7492; 0.7640 0.7453 0.0016; 0.7663 0.7411 0.4978", "Mg": "0.2344 0.5006 0.2591; 0.4809 0.2502 0.2588", "O": "0.1348 0.1420 0.1219; 0.1172 0.1432 0.3747; 0.1343 0.1436 0.6274; 0.1053 0.1330 0.8769; 0.0680 0.4067 0.1765; 0.1819 0.4063 0.4363; 0.0616 0.4108 0.6814; 0.1812 0.4078 0.9252; 0.1262 0.6498 0.1214; 0.1174 0.6448 0.3745; 0.1355 0.6421 0.6240; 0.1148 0.6448 0.8736; 0.0625 0.9151 0.1740; 0.1842 0.9086 0.4301; 0.0685 0.9076 0.6810; 0.1819 0.9138 0.9397; 0.3840 0.1002 0.1261; 0.3672 0.1109 0.3768; 0.3835 0.0989 0.6268; 0.3655 0.1106 0.8757; 0.3284 0.3491 0.1738; 0.4399 0.3485 0.4475; 0.3141 0.3370 0.6825; 0.4372 0.3447 0.9212; 0.3906 0.6167 0.1201; 0.3749 0.5971 0.3804; 0.3940 0.6061 0.6248; 0.3641 0.6088 0.8706; 0.3139 0.8391 0.1828; 0.4312 0.8406 0.4290; 0.3173 0.8307 0.6867; 0.4339 0.8419 0.9180; 0.6433 0.1370 0.1175; 0.6189 0.1477 0.3709; 0.6312 0.1376 0.6221; 0.6166 0.1467 0.8709; 0.5772 0.4142 0.1860; 0.6840 0.4185 0.4288; 0.5650 0.4130 0.6690; 0.6843 0.4143 0.9293; 0.6419 0.6408 0.1292; 0.6156 0.6374 0.3745; 0.6281 0.6468 0.6244; 0.6063 0.6486 0.8732; 0.5678 0.9048 0.1756; 0.6801 0.9073 0.4284; 0.5623 0.8977 0.6836; 0.6843 0.9100 0.9281; 0.8929 0.1084 0.1197; 0.8674 0.1019 0.3730; 0.8821 0.1048 0.6238; 0.8663 0.1001 0.8772; 0.8139 0.3447 0.1879; 0.9313 0.3368 0.4322; 0.8098 0.3366 0.6830; 0.9313 0.3399 0.9300; 0.8771 0.5966 0.1279; 0.8614 0.6014 0.3697; 0.8824 0.6034 0.6227; 0.8632 0.6144 0.8751; 0.8185 0.8392 0.1798; 0.9344 0.8359 0.4319; 0.8162 0.8384 0.6802; 0.9387 0.8505 0.9352"}}, "run_times": ["one phase's search with PET-MAD, and its r²SCAN+rVV10 relaxations in our DFT code, 20 runs (96 atoms): 118 to 982 s each on 8 vCPUs (AMD EPYC, AMD EPYC 9755, Intel Xeon).", "tighter r²SCAN+rVV10 relaxations of the phases in our DFT code, 13 runs (96 atoms): 59 to 88 s each on 8 vCPUs (AMD EPYC 9755).", "r²SCAN+rVV10 single points in our DFT code, with a search for lower electronic states and Bader charges (96 atoms): 1,597 s on 8 vCPUs (AMD EPYC 9755).", "the phases, bands and saddle relaxed again in r²SCAN, in our DFT code, with steps from PET-MAD (96 atoms): 2,449 s on 8 vCPUs (AMD EPYC 9755).", "tighter r²SCAN relaxations of the phases in our DFT code (96 atoms): 192 s on 8 vCPUs (AMD EPYC 9755).", "r²SCAN single points in our DFT code, with a search for lower electronic states (96 atoms): 849 s on 8 vCPUs (AMD EPYC 9755).", "the phases, bands and saddle relaxed again in PBEsol, in our DFT code, with steps from PET-MAD (96 atoms): 2,170 s on 8 vCPUs (AMD EPYC 9755).", "tighter PBEsol relaxations of the phases in our DFT code (96 atoms): 148 s on 8 vCPUs (AMD EPYC 9755).", "PBEsol single points in our DFT code, with a search for lower electronic states (96 atoms): 138 s on 8 vCPUs (AMD EPYC 9755).", "the phases, bands and saddle relaxed again in LDA, in our DFT code, with steps from PET-MAD (96 atoms): 3,185 s on 8 vCPUs (AMD EPYC 9755).", "tighter LDA relaxations of the phases in our DFT code (96 atoms): 151 s on 8 vCPUs (AMD EPYC 9755).", "LDA single points in our DFT code, with a search for lower electronic states (96 atoms): 151 s on 8 vCPUs (AMD EPYC 9755).", "HSE06 single points in our DFT code, with a search for lower electronic states, 2 runs (96 atoms): 58 to 67 s each on one H100.", "r²SCAN+rVV10 single points in our DFT code, with a search for lower electronic states, 3 runs (96 atoms): 191 to 407 s each on 8 vCPUs (AMD EPYC 9755)."]}